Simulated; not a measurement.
{"formula": "BiSiTe3", "space_group": "R-3", "property": "large polarons", "method": {"name": "r²SCAN+rVV10, by Fröhlich's model and Feynman's solution of it, from the band masses, the Born charges and the vibrations at Γ, with the response to a field in r²SCAN", "program": "dft", "known_error": "In our tests on six simple semiconductors and halides, the electrons' coupling lay within 20% of the value that follows from measurements in five (listed by Devreese, arXiv:cond-mat/0004497) and was half of it in CuCl (whose measured phonon we took from memory), and holes, edges of d or f bands and compounds of Pb, Bi or Po weren't tested."}, "notes": ["Spin–orbit coupling is left out. Where an edge is made of the levels of Bi or Te, other than s levels, it can change that carrier's mass severalfold, and the other values change with the mass.", "Masses are in electron masses, at the polar phonons' energy from each band edge, and α is the Fröhlich coupling. The model leaves out short-range forces, which can trap a carrier whatever its α.", "Here k is in the reciprocal vectors of the cell that is given.", "The remaining notes are on the crystal's structure and ground state.", "The ground state's two gaps alone don't show whether spin–orbit coupling has inverted the bands.", "Without spin–orbit coupling, the gap in r²SCAN+rVV10 of a compound of Pb, Bi or Po can be far wider than the real one, as it is in PbTe and Bi₂Te₃.", "With spin–orbit coupling a gap in r²SCAN+rVV10 is usually too narrow, unless the bands are inverted, so it needn't be nearer the real one than the gap without."], "caution": "Some of these results are doubtful; see the notes after them.", "values": {"electron_frohlich_coupling": 0.406, "electron_polaron_binding_meV": 6.1, "electron_polaron_mass_m_e": 0.16, "hole_frohlich_coupling": 0.94, "hole_polaron_binding_meV": 15, "hole_polaron_mass_m_e": 0.79, "mean_longitudinal_polar_phonon_meV": 15}, "structure": {"cell": {"a": 7.302, "c": 21.84}, "sites": [["Bi", "6c", 0, 0, 0.1671], ["Si", "6c", 0, 0, 0.4471], ["Te", "18f", 0.002, 0.3272, 0.591]], "relaxed_in": "r²SCAN+rVV10", "starting_structure": "a calculated one from the Open Quantum Materials Database"}, "ground_state": {"method": "r²SCAN+rVV10", "program": "dft", "energy_above_hull_meV_per_atom": 0, "magnetic_order": "none"}, "notes_on_the_results": {"notes": ["ε∞ is 13.13 and ε₀ is 25.0, and 1/ε∞ − 1/ε₀, as a mean over directions, is 0.0337. The longitudinal polar modes that screen most lie between 12 and 18 meV.", "Electrons, at the zone-boundary point k = (0, 0, 1.5): the conductivity mass is 0.15, and α uses ⟨√m⟩² = 0.16. Summed over the polar modes, α is 0.41, and with a mean phonon of 15 meV the length √(ħ/2mω) is 39.8 Å. The polaron is bound by 6.1 meV, and its mass is 0.16. With the band's anisotropy, the coupling is taken to add to the polaron's mass as α = 0.46 would in a round band. By direction and band, the masses run from about 0.11 to 0.41 or more, so one mass stands for them only roughly.", "Holes, at the zone-boundary point k = (0, 0, 1.5): the conductivity mass is 0.63, and α uses ⟨√m⟩² = 0.80. Summed over the polar modes, α is 0.94, and with a mean phonon of 15 meV the length √(ħ/2mω) is 17.6 Å. The polaron is bound by 14.5 meV, and its mass is 0.79. With the band's anisotropy, the coupling is taken to add to the polaron's mass as α = 1.26 would in a round band. By direction and band, the masses run from about 0.25 to 1.7 or more, so one mass stands for them only roughly.", "With so narrow a calculated gap, ε∞ and a light band's mass can be far off, and the polarons' values with them.", "Spin–orbit coupling more than halves the gap in r²SCAN+rVV10, so these values, which leave it out, may be far off."]}, "run_times": {"this_property": ["r²SCAN+rVV10 finite-difference Γ-point phonons with their ground state (10 atoms, 81 k-points): 74 s on 16 vCPUs (AMD EPYC).", "r²SCAN DFPT permittivity and Born charges with their ground state (10 atoms, 81 k-points, further k-points of its own for the field's response): 1.7 min on 16 vCPUs (AMD EPYC).", "r²SCAN+rVV10 single point with band energies (10 atoms, 32 k-points, bands at 77 k-points): 10 s on 16 vCPUs (AMD EPYC).", "r²SCAN+rVV10 single point with band energies, 3 runs (10 atoms, 32 k-points): from 10 s (bands at 15 k-points) to 14 s (bands at 38 k-points) on 4 vCPUs (AMD EPYC), summing to 34 s.", "Together these used 52 vCPU-minutes."]}}